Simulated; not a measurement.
{"formula": "UO3", "space_group": "P2_1/m", "property": "relaxed structure and ground state", "method": {"name": "r²SCAN", "program": "VASP 6.6.1", "in_general": "The crystal is relaxed with density functional theory in VASP, a plane-wave PAW code, using r²SCAN, a meta-GGA functional, with spin. DFT starts from a learned potential's guess (PET-MAD or PET-OMat) where that lies near the starting structure, and from the starting structure too where the guess goes far. A few collinear magnetic orders are tried wherever a moment survives, and the relaxation keeps the starting symmetry unless such an order lowers it. All this is at 0 K, for perfectly ordered crystals, without zero-point energy, spin–orbit coupling, a Hubbard U or long-range dispersion forces. VASP gives the energies, forces and stresses, and our own optimiser moves the atoms and the cell, with the stress corrected for the finite cutoff."}, "notes": ["Uranium has no stable isotope, so this crystal is radioactive."], "structure": {"cell": {"a": 4.085, "b": 14.18, "c": 10.63, "beta": 93.08}, "sites": [["U", "2a", 0, 0, 0], ["U", "2e", 0.0684, 0.25, 0.3126], ["U", "2e", 0.2075, 0.25, 0.8064], ["U", "4f", 0.4397, 0.5197, 0.6936], ["O", "2d", 0.5, 0, 0.5], ["O", "2e", 0.0452, 0.25, 0.145], ["O", "2e", 0.103, 0.25, 0.4793], ["O", "2e", 0.5332, 0.25, 0.9245], ["O", "2e", 0.8438, 0.25, 0.7055], ["O", "4f", 0.0009, 0.616, 0.0739], ["O", "4f", 0.0555, 0.05, 0.2688], ["O", "4f", 0.3732, 0.1151, 0.7128], ["O", "4f", 0.4341, 0.6606, 0.6759], ["O", "4f", 0.4719, 0.5289, 0.8928]], "relaxed_in": "r²SCAN", "starting_structure": "a calculated one from the Materials Project", "before_relaxation": {"space_group": "P2_1", "cell": {"a": 4.075, "b": 14.51, "c": 10.486, "beta": 97.48}, "sites": [["U", "2a", 0.0026, 0, 0.0014], ["U", "2a", 0.1602, 0.2358, 0.343], ["U", "2a", 0.2017, 0.252, 0.8015], ["U", "2a", 0.3447, 0.516, 0.6656], ["U", "2a", 0.3854, 0.9759, 0.6992], ["O", "2a", 0.0043, 0.3843, 0.9243], ["O", "2a", 0.0177, 0.1187, 0.939], ["O", "2a", 0.0927, 0.455, 0.2278], ["O", "2a", 0.0971, 0.2404, 0.1706], ["O", "2a", 0.1527, 0.0534, 0.3279], ["O", "2a", 0.1982, 0.7441, 0.2976], ["O", "2a", 0.2248, 0.2359, 0.516], ["O", "2a", 0.2964, 0.496, 0.472], ["O", "2a", 0.3094, 0.3791, 0.7009], ["O", "2a", 0.3385, 0.6628, 0.6505], ["O", "2a", 0.3519, 0.1046, 0.7177], ["O", "2a", 0.3561, 0.8448, 0.6577], ["O", "2a", 0.4229, 0.5304, 0.8604], ["O", "2a", 0.4525, 0.7546, 0.0733], ["O", "2a", 0.4613, 0.9755, 0.9102]]}}, "values": {"volume_Å3_per_atom": 15.37, "density_g_per_cm3": 7.73, "formation_energy_eV_per_atom": -3.186, "cohesive_energy_eV_per_atom": 6.68, "band_gap_eV": 1.72, "least_direct_gap_eV": 1.72, "magnetic_order": "none"}, "notes_on_the_results": {"notes": ["Relaxed UO₃: space group P2_1/m, 40 atoms in the primitive cell, 15.37 Å³ per atom, 7.73 g/cm³", "The crystal began in space group P2_1 with 40 atoms in the primitive cell, and ended within 0.03 Å of this higher symmetry.", "Neighbours: U1 and U2 have 8 O (2 at 1.77 to 1.82, 4 at 2.33 to 2.42 and 2 at 2.87 to 2.94 Å, the nearest two 178 to 180° apart). U3 has 7 O (2 at 1.78, 4 at 2.28 to 2.46 and 1 at 2.86 Å, the nearest two 172° apart) [1 more O at 3.09 Å]. U4 has 6 O at 1.94 to 2.13 Å [UO₆ octahedron, angles 78 to 112°]. O1 has 2 U at 2.10 Å (180° apart). O2, O3 and O4 have 1 U at 1.77 to 1.78 Å. O5 has 2 U at 1.78 and 2.86 Å (121° apart). O6 and O8 have 2 U (1 at 1.82 to 1.94 and 1 at 2.28 to 2.46 Å) (157 to 158° apart). O7 has 4 U (2 at 2.12 to 2.13 and 2 at 2.87 to 2.94 Å, the nearest two 148° apart). O9 has 3 U (1 at 2.01, 1 at 2.39 and 1 at 2.42 Å). O10 has 3 U (1 at 2.12, 1 at 2.33 and 1 at 2.42 Å). The shortest U–U distance is 3.81 Å.", "DFT ends in this structure both from the starting structure and from a learned potential's guess.", "Formation energy: −3.186 eV per atom, from α-U (space group Cmcm) and O₂ molecules.", "Cohesive energy: 6.68 eV per atom, from free atoms. The elements' own are U 5.54, O 2.81. These all leave out spin–orbit coupling, which usually lowers a free atom's energy more than a bound one's, and so would probably lower the crystal's cohesive energy. U's measured enthalpy of sublimation is 5.5 eV (the OECD NEA's Chemical Thermodynamics). The method's error in an element's own can carry over to a compound's.", "Magnetism: no moments survive from a start with parallel spins.", "Band gap (r²SCAN): 1.72 eV, direct, at Γ. The conduction bands are as low at the zone-boundary point k = (0, 0, 0.5), to within 0.01 eV. Spin–orbit coupling, which is left out, may narrow this gap, as it does those of UO₃'s forms by 0.4 to 1.0 eV (Wei et al., 2025). Here k is in the reciprocal axes of the conventional cell."]}, "run_times": {"this_calculation": ["The learned potential PET-OMat, first guess at the structure, which DFT may not use (40 atoms): 12 s on 4 vCPUs (Intel Xeon).", "VASP, r²SCAN single point, 2 runs (40 atoms, 8 k-points, spin-polarised, light settings): 8.8 to 19 min each on 16 vCPUs.", "The learned potential PET-OMat, finite-difference Hessian to precondition DFT's relaxation, 4 runs (40 atoms): 19 to 22 s each on 4 vCPUs, summing to 80 s.", "VASP, r²SCAN relaxation, 3 runs (40 atoms, 8 k-points): from 26 min (4 steps) to 75 min (16 steps) on 16 vCPUs, summing to 2.7 h.", "VASP, r²SCAN relaxation (40 atoms, 48 k-points, 1 step): 10 min on 32 vCPUs (Intel Xeon).", "VASP, r²SCAN single point with band energies (40 atoms, 20 k-points, bands at 55 k-points): 38 min on 16 vCPUs (AMD EPYC).", "Together these used 67 vCPU-hours."]}}